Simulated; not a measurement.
{"series": "Core levels after adsorption of the hydrides of C, N, O and F on Ru(0001), with a quarter layer of O in hcp hollows (2×2)", "what_changes": "the element", "about": "These values are gathered from the members' own records, and the series may have further members that aren't given here. A pair of members is compared in the methods that have both. The methods disagree on it if two put it in opposite orders, each by more than any stated margin, and it's otherwise too close to tell if one is within that margin. Signs are counted likewise. A percentage is null where the mean size is within the margin. Agreement between methods doesn't show that they're right.", "quantities": [{"quantity": "shift of the named atom's line from the free molecule's, in eV", "methods_and_checks": ["Plane-wave PAW DFT in VASP 6.6.1, as the difference of total energies with and without a core hole, corrected on a surface for the hole's periodic images. Each functional takes the same structure, which r²SCAN+rVV10 in our DFT code relaxed, mostly from a learned potential's proposal. Each element's binding energies are tied to one measured line, so the functionals' agreement on their size shows little, and it's their changes between members that test them. The runs have a frozen core, and on our test molecules r²SCAN's 2p shifts of Al, Si, P and S were on average 6 to 7% larger than all-electron PySCF's, by up to 0.6 eV, and some metals' were off by as large a share or more. A small shift whose initial- and final-state parts nearly cancel can be off by a larger one. A member with unlike atoms of an element gives the sort that its note names. Unless the quantity names an element, that atom can be of another element from one member to the next, as the one that binds comes first. Outside metals each face has its own zero, its vacuum level, so a change of binding energy between faces includes that of their potentials, and spectra wouldn't show it as it stands. Members can differ in their site and coverage, and their own records have the known errors."], "members": [{"member": "NH3", "note": "1s of N in NH3, bonded to 3 H, and to Ru of the surface; counted from free NH3's N bonded to 3 H", "r²SCAN": -0.2, "RPBE": -0.37, "PBEsol": -0.16}, {"member": "H2O", "note": "1s of O in H2O, bonded to 2 H, and to Ru of the surface; counted from free H2O's O bonded to 2 H", "r²SCAN": -1.02, "RPBE": -1.28, "PBEsol": -1.06}, {"member": "HF", "note": "1s of F in HF, bonded to H, and to Ru of the surface; counted from free HF's F bonded to H; its sort is unchecked against measurements", "r²SCAN": -2.65, "RPBE": -2.93, "PBEsol": -2.75}], "agreement": {"margin": 0.1, "all methods": {"on_each_member's_sign": {"agree": 3, "disagree": 0}, "on_each_pair's_order": {"agree": 3, "disagree": 0}}, "RPBE against r²SCAN": {"on_each_member's_sign": {"agree": 3, "disagree": 0}, "on_each_pair's_order": {"agree": 3, "disagree": 0}, "mean_difference": -0.237, "mean_absolute_difference_as_percent_of_the_mean_size": 18.3, "mean_absolute_difference_in_changes_between_members_as_percent_of_their_mean_size": 4.5}, "PBEsol against r²SCAN": {"on_each_member's_sign": {"agree": 3, "disagree": 0}, "on_each_pair's_order": {"agree": 3, "disagree": 0}, "mean_difference": -0.0333, "mean_absolute_difference_as_percent_of_the_mean_size": 4.7, "mean_absolute_difference_in_changes_between_members_as_percent_of_their_mean_size": 5.7}}}, {"quantity": "shift from the substrate's own line, of a surface atom that the species has changed, in eV", "methods_and_checks": ["Plane-wave PAW DFT in VASP 6.6.1, as the difference of total energies with and without a core hole, corrected on a surface for the hole's periodic images. Each functional takes the same structure, which r²SCAN+rVV10 in our DFT code relaxed, mostly from a learned potential's proposal. Each element's binding energies are tied to one measured line, so the functionals' agreement on their size shows little, and it's their changes between members that test them. The runs have a frozen core, and on our test molecules r²SCAN's 2p shifts of Al, Si, P and S were on average 6 to 7% larger than all-electron PySCF's, by up to 0.6 eV, and some metals' were off by as large a share or more. A small shift whose initial- and final-state parts nearly cancel can be off by a larger one. A member with unlike atoms of an element gives the sort that its note names. Unless the quantity names an element, that atom can be of another element from one member to the next, as the one that binds comes first. Outside metals each face has its own zero, its vacuum level, so a change of binding energy between faces includes that of their potentials, and spectra wouldn't show it as it stands. Members can differ in their site and coverage, and their own records have the known errors."], "members": [{"member": "NH3", "note": "3d5/2 of surface Ru bonded to 9 Ru, and to N of the species", "r²SCAN": -0.27, "RPBE": -0.25, "PBEsol": -0.22}, {"member": "H2O", "note": "3d5/2 of surface Ru bonded to 9 Ru, and to O of the species", "r²SCAN": -0.3, "RPBE": -0.28, "PBEsol": -0.25}, {"member": "HF", "note": "3d5/2 of surface Ru bonded to 9 Ru, and to F of the species; its sort is unchecked against measurements", "r²SCAN": -0.4, "RPBE": -0.38, "PBEsol": -0.35}], "agreement": {"margin": 0.1, "all methods": {"on_each_member's_sign": {"agree": 3, "disagree": 0}, "on_each_pair's_order": {"agree": 1, "disagree": 0, "too_close_to_tell": 2}}, "RPBE against r²SCAN": {"on_each_member's_sign": {"agree": 3, "disagree": 0}, "on_each_pair's_order": {"agree": 1, "disagree": 0, "too_close_to_tell": 2}, "mean_difference": 0.02, "mean_absolute_difference_as_percent_of_the_mean_size": 6.2, "mean_absolute_difference_in_changes_between_members_as_percent_of_their_mean_size": null}, "PBEsol against r²SCAN": {"on_each_member's_sign": {"agree": 3, "disagree": 0}, "on_each_pair's_order": {"agree": 1, "disagree": 0, "too_close_to_tell": 2}, "mean_difference": 0.05, "mean_absolute_difference_as_percent_of_the_mean_size": 15.5, "mean_absolute_difference_in_changes_between_members_as_percent_of_their_mean_size": null}}}]}